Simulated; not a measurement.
{"material": "amorphous Zr₀.₆Al₀.₄O₁.₃₁N₀.₃₃ on GaN", "family": "amorphous insulators on GaN and silicon carbide", "design": {"channel": "GaN", "host": "Zr", "guest": "Al", "share": 0.4, "nitrogen": 0.2}, "what": "one cell of amorphous Zr₀.₆Al₀.₄O₁.₃₁N₀.₃₃", "formula": "Al17Zr25N13O56", "method": "Quenched from the melt with the learned potential PET-MAD, which also gave the vibrations, and relaxed with its cell in r²SCAN (our DFT code). The gap with vibrations is from one snapshot, so its difference from the gap at rest is noisy. A gap is at Γ. It passes over one filled level for every 20 anions, and up to as many empty ones that are spread over fewer than ten atoms. The optical permittivity is from r²SCAN in VASP.", "check_against_measurements": {"summary": "Barriers for holes were compared with 18 photoemission values from three groups, mostly of simple oxides on GaN. A change of insulator within one group's values was 0.63 eV off, against 1.03 eV for predicting no change, but among the metal oxides alone it was hardly better than predicting no change. Barriers for electrons failed the same check (1.6 eV off, no better than no change), and oxynitrides, the interface's own dipole and the other properties are unchecked.", "properties": {"barrier for holes": {"bar": "missed, with an error in a change of 0.63 eV, where 0.5 was allowed and predicting no change gives 1.03", "least_change_taken_as_resolved": "0.65 eV"}}, "failed": {"barrier for electrons": "an error in a change of 1.63 eV, against a bar of 0.50 and 1.60 for predicting no change"}}, "known_limit": "Against 12 measured cases on GaN and SiC, ten of this method's conduction edges were within about 0.8 eV, as often high as low. MgO's was about 3 eV too low, and that of an oxide of Al and Ti 1.5 eV too high. So a change in the barrier for electrons between insulators was no better than predicting none.", "caveats": ["By our own rule, a cell is partly crystallised if its cations' strongest Bragg peak is over half a perfect crystal's. Glassy ones have 0.15 to 0.4 of it, and some lie between.", "The hybrid's gaps of these glasses can miss those of real films by about 2 eV either way. Silica's is 9.9 eV against a measured 8.9 (Afanas'ev and Stesmans, 2000), and MgO's barriers on GaN are 2.3 eV for holes and 0.1 for electrons, against a measured 1.2 and 2.8 (Supardan and colleagues, 2019)."], "quench_ps": 14.1, "partly_crystallised": false, "density_g_cm3": 4.542, "optical_permittivity_zz": 4.19, "gap_ev": {"r2scan": 3.399, "hse06": 4.28, "dielectric_dependent_pbe0": 4.941, "dielectric_dependent_pbe0_with_vibrations": 4.866}, "cations": {"Al": {"anions_around": 4.412, "median_bond_angstrom": 1.82}, "Zr": {"anions_around": 6.16, "median_bond_angstrom": 2.155}}, "largest_force_left_ev_angstrom": 0.026, "structure_from_learned_potential": {"lattice_angstrom": [[11.188, 0.0, 0.0], [0.0, 11.188, 0.0], [0.0, 0.0, 11.188]], "sites_fractional": [["Zr", 0.6148, 0.3384, 0.2531], ["O", 0.4391, 0.6504, 0.2627], ["O", 0.5225, 0.8286, 0.4477], ["Zr", 0.8967, 0.032, 0.3395], ["Al", 0.0445, 0.9076, 0.5563], ["Zr", 0.7364, 0.6598, 0.9039], ["O", 0.4952, 0.7355, 0.6607], ["Zr", 0.0646, 0.5708, 0.8379], ["Al", 0.8427, 0.6091, 0.645], ["O", 0.9593, 0.4454, 0.367], ["Al", 0.9639, 0.848, 0.1248], ["O", 0.3062, 0.1821, 0.1788], ["Zr", 0.6893, 0.2918, 0.5706], ["Al", 0.1548, 0.8417, 0.3114], ["Al", 0.2322, 0.442, 0.6634], ["Al", 0.7427, 0.5567, 0.149], ["O", 0.4382, 0.5294, 0.7385], ["O", 0.1059, 0.7201, 0.9408], ["Al", 0.3866, 0.8212, 0.5302], ["O", 0.1414, 0.0313, 0.5694], ["O", 0.9311, 0.1956, 0.2911], ["O", 0.2993, 0.875, 0.3929], ["N", 0.4181, 0.3926, 0.0154], ["Zr", 0.3475, 0.6832, 0.7654], ["O", 0.9115, 0.982, 0.5242], ["O", 0.6591, 0.2861, 0.9165], ["Al", 0.1326, 0.646, 0.0865], ["O", 0.3572, 0.6895, 0.9422], ["O", 0.4584, 0.0244, 0.3148], ["N", 0.5288, 0.1965, 0.5481], ["O", 0.4832, 0.8075, 0.0901], ["O", 0.898, 0.4575, 0.6146], ["N", 0.1835, 0.5996, 0.6969], ["Zr", 0.3407, 0.8844, 0.9972], ["Zr", 0.4293, 0.1943, 0.0551], ["Zr", 0.2289, 0.3971, 0.0181], ["O", 0.596, 0.4942, 0.1743], ["O", 0.2555, 0.208, 0.9643], ["N", 0.849, 0.9067, 0.2214], ["O", 0.0996, 0.5614, 0.4786], ["Al", 0.4022, 0.2834, 0.4752], ["O", 0.7065, 0.0279, 0.0204], ["O", 0.7036, 0.622, 0.7205], ["N", 0.0617, 0.735, 0.2062], ["Zr", 0.5285, 0.3974, 0.8616], ["Zr", 0.6849, 0.7103, 0.4064], ["O", 0.7267, 0.0797, 0.4058], ["O", 0.6211, 0.4102, 0.6792], ["Zr", 0.081, 0.1253, 0.9738], ["O", 0.8415, 0.9788, 0.7892], ["Al", 0.4629, 0.1373, 0.6903], ["O", 0.6777, 0.9418, 0.6032], ["O", 0.8593, 0.7846, 0.0038], ["Al", 0.1768, 0.6838, 0.5489], ["N", 0.0802, 0.7858, 0.4555], ["O", 0.4382, 0.0268, 0.0027], ["Zr", 0.2362, 0.9667, 0.7242], ["O", 0.6512, 0.819, 0.8816], ["O", 0.7964, 0.6257, 0.2809], ["N", 0.5821, 0.5767, 0.4831], ["O", 0.0956, 0.1728, 0.7967], ["N", 0.0086, 0.9658, 0.0148], ["O", 0.2067, 0.9847, 0.8994], ["Al", 0.184, 0.1815, 0.5615], ["N", 0.1033, 0.3224, 0.6019], ["O", 0.4326, 0.9777, 0.6106], ["O", 0.8226, 0.5344, 0.0126], ["O", 0.0635, 0.881, 0.7147], ["O", 0.0954, 0.9933, 0.309], ["Zr", 0.5721, 0.0201, 0.4583], ["Zr", 0.9661, 0.6503, 0.3739], ["Zr", 0.4648, 0.6026, 0.0736], ["Zr", 0.4258, 0.5424, 0.4096], ["N", 0.2781, 0.1923, 0.435], ["O", 0.2632, 0.8085, 0.6349], ["Al", 0.8109, 0.0241, 0.6374], ["Zr", 0.9186, 0.375, 0.0186], ["O", 0.5796, 0.5622, 0.9259], ["Al", 0.8711, 0.3336, 0.3108], ["O", 0.2679, 0.5629, 0.1093], ["Al", 0.2615, 0.2461, 0.8122], ["O", 0.7354, 0.3324, 0.397], ["O", 0.9427, 0.4255, 0.8427], ["O", 0.3872, 0.8741, 0.812], ["Al", 0.0197, 0.4319, 0.5119], ["Zr", 0.9612, 0.2846, 0.7335], ["O", 0.0646, 0.5102, 0.0237], ["Zr", 0.272, 0.07, 0.3104], ["O", 0.3276, 0.6648, 0.4925], ["N", 0.8106, 0.1914, 0.6698], ["O", 0.467, 0.3649, 0.355], ["O", 0.9154, 0.6699, 0.782], ["O", 0.2731, 0.8832, 0.1733], ["O", 0.0707, 0.2887, 0.0711], ["O", 0.4281, 0.2532, 0.8039], ["Zr", 0.7335, 0.1256, 0.8837], ["O", 0.6316, 0.8411, 0.27], ["O", 0.6684, 0.6848, 0.084], ["O", 0.58, 0.071, 0.7823], ["Zr", 0.567, 0.8891, 0.7435], ["Zr", 0.9668, 0.8655, 0.8699], ["Al", 0.5696, 0.5703, 0.6495], ["O", 0.3421, 0.4147, 0.5477], ["O", 0.2927, 0.1492, 0.6855], ["O", 0.5737, 0.2039, 0.1614], ["Zr", 0.4436, 0.8396, 0.2668], ["O", 0.8039, 0.3835, 0.1757], ["N", 0.8382, 0.6929, 0.504], ["N", 0.2097, 0.405, 0.8306], ["O", 0.9041, 0.2104, 0.9249], ["Zr", 0.7033, 0.8675, 0.1054]]}, "structure_after_r2scan": {"lattice_angstrom": [[11.125, 0.194, -0.039], [0.194, 11.338, -0.174], [-0.039, -0.174, 11.07]], "sites_fractional": [["Zr", 0.6223, 0.3366, 0.2445], ["O", 0.4375, 0.6474, 0.2531], ["O", 0.515, 0.8218, 0.4496], ["Zr", 0.8969, 0.0362, 0.35], ["Al", 0.0522, 0.9026, 0.5567], ["Zr", 0.7304, 0.6627, 0.9068], ["O", 0.4917, 0.7464, 0.6656], ["Zr", 0.059, 0.5617, 0.8092], ["Al", 0.8466, 0.6353, 0.6505], ["O", 0.9454, 0.451, 0.3905], ["Al", 0.9576, 0.8558, 0.1333], ["O", 0.253, 0.1132, 0.1486], ["Zr", 0.6864, 0.2605, 0.5576], ["Al", 0.1532, 0.8255, 0.3097], ["Al", 0.2995, 0.4687, 0.687], ["Al", 0.7356, 0.5659, 0.1486], ["O", 0.4391, 0.5343, 0.734], ["O", 0.1034, 0.7182, 0.9236], ["Al", 0.3839, 0.8225, 0.5371], ["O", 0.1463, 0.0261, 0.5592], ["O", 0.9372, 0.1959, 0.303], ["O", 0.294, 0.8718, 0.3956], ["N", 0.4192, 0.395, 0.0193], ["Zr", 0.3523, 0.7058, 0.7728], ["O", 0.9134, 0.9709, 0.5272], ["O", 0.6762, 0.289, 0.9244], ["Al", 0.1212, 0.6515, 0.0698], ["O", 0.3788, 0.7123, 0.955], ["O", 0.4441, 0.0213, 0.3173], ["N", 0.5191, 0.1882, 0.5342], ["O", 0.5025, 0.8744, 0.1064], ["O", 0.9643, 0.5262, 0.6387], ["N", 0.2023, 0.6072, 0.6976], ["Zr", 0.3534, 0.8995, 0.0064], ["Zr", 0.4055, 0.1863, 0.0777], ["Zr", 0.2195, 0.4066, 0.0058], ["O", 0.5991, 0.4935, 0.1742], ["O", 0.2625, 0.226, 0.9592], ["N", 0.841, 0.9212, 0.2278], ["O", 0.1249, 0.5482, 0.4583], ["Al", 0.3966, 0.2822, 0.46], ["O", 0.7064, 0.027, 0.0208], ["O", 0.7054, 0.6123, 0.7184], ["N", 0.0533, 0.7311, 0.2039], ["Zr", 0.5421, 0.3848, 0.8621], ["Zr", 0.6844, 0.7105, 0.4116], ["O", 0.7261, 0.0916, 0.4321], ["O", 0.6253, 0.3939, 0.6728], ["Zr", 0.0953, 0.1192, 0.9986], ["O", 0.8291, 0.9677, 0.7913], ["Al", 0.4584, 0.1397, 0.6797], ["O", 0.6774, 0.929, 0.5975], ["O", 0.852, 0.791, 0.0135], ["Al", 0.1845, 0.6708, 0.5437], ["N", 0.0834, 0.7733, 0.4586], ["O", 0.4418, 0.0535, 0.9814], ["Zr", 0.2281, 0.979, 0.7333], ["O", 0.6405, 0.8166, 0.8827], ["O", 0.7965, 0.6294, 0.2806], ["N", 0.584, 0.5727, 0.4806], ["O", 0.1078, 0.16, 0.8067], ["N", 0.0107, 0.9643, 0.0228], ["O", 0.2121, 0.9903, 0.9148], ["Al", 0.1758, 0.1777, 0.5498], ["N", 0.0651, 0.294, 0.5897], ["O", 0.4368, 0.9788, 0.6059], ["O", 0.8162, 0.5346, 0.0141], ["O", 0.0604, 0.8973, 0.7212], ["O", 0.0853, 0.9746, 0.3135], ["Zr", 0.5705, 0.0078, 0.453], ["Zr", 0.9688, 0.644, 0.3753], ["Zr", 0.455, 0.5757, 0.0682], ["Zr", 0.429, 0.541, 0.4032], ["N", 0.2674, 0.1972, 0.4197], ["O", 0.2604, 0.819, 0.6412], ["Al", 0.8071, 0.0116, 0.6373], ["Zr", 0.9149, 0.3746, 0.0121], ["O", 0.5794, 0.5506, 0.9218], ["Al", 0.8753, 0.3353, 0.3186], ["O", 0.2603, 0.5685, 0.0909], ["Al", 0.2588, 0.251, 0.8035], ["O", 0.7333, 0.3292, 0.3967], ["O", 0.9397, 0.4075, 0.8321], ["O", 0.3861, 0.8894, 0.8165], ["Al", 0.0383, 0.4371, 0.5214], ["Zr", 0.9642, 0.2549, 0.7377], ["O", 0.0563, 0.5164, 0.0031], ["Zr", 0.2558, 0.0511, 0.3185], ["O", 0.3357, 0.6681, 0.4925], ["N", 0.8056, 0.1756, 0.6759], ["O", 0.4644, 0.3626, 0.3422], ["O", 0.9015, 0.6889, 0.7959], ["O", 0.2739, 0.8593, 0.1734], ["O", 0.0744, 0.3027, 0.0711], ["O", 0.4234, 0.2729, 0.778], ["Zr", 0.7396, 0.1204, 0.8871], ["O", 0.6353, 0.8533, 0.2911], ["O", 0.6552, 0.6908, 0.086], ["O", 0.579, 0.0799, 0.7753], ["Zr", 0.5678, 0.8982, 0.7444], ["Zr", 0.9661, 0.8608, 0.8762], ["Al", 0.5799, 0.548, 0.6457], ["O", 0.3496, 0.415, 0.5423], ["O", 0.289, 0.1485, 0.6782], ["O", 0.5643, 0.2003, 0.1649], ["Zr", 0.4429, 0.8319, 0.2709], ["O", 0.81, 0.3774, 0.1781], ["N", 0.8379, 0.7031, 0.5049], ["N", 0.2097, 0.4098, 0.8165], ["O", 0.9097, 0.1993, 0.9347], ["Zr", 0.696, 0.8756, 0.1117]]}, "run_times": ["r²SCAN and HSE06 on the channel's crystal in our DFT code (4 atoms): 11 s on 16 vCPUs (Intel Xeon).", "melt, quench and vibrations of the glass with PET-MAD, 6 runs (111 atoms): 1,572 to 2,628 s each on 4 vCPUs (AMD EPYC).", "r²SCAN relaxation of the glass in our DFT code, 6 runs (111 atoms): 192 to 548 s each on 16 vCPUs (Intel Xeon).", "levels of the glass in our DFT code, once with HSE06 and twice with dielectric-dependent PBE0, 6 runs (111 atoms): 330 to 561 s each on 16 vCPUs (Intel Xeon).", "melt and quench of the insulator on the channel with PET-MAD, 10 runs (295 atoms): 1,022 to 1,912 s each on 16 vCPUs (AMD EPYC).", "r²SCAN relaxation of the stack in our DFT code, 10 runs (385 atoms): 374 to 1,370 s each on 16 vCPUs (AMD EPYC, Intel Xeon)."]}